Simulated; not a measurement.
{"formula": "K2Na2NpO4", "space_group": "C2/m", "property": "magnetic ground state among collinear orders", "method": {"name": "r²SCAN", "program": "dft", "known_error": "On compounds of Ce, Yb and the actinides in our tests, it told rightly whether a magnet has a net moment or is an antiferromagnet in 29 of 41, and gave moments to 30 of 43 that have no magnetic order."}, "notes": ["The moments are spins alone, and a site's is that within a sphere whose radius is about 0.4 of its atom's shortest bond.", "The values with spin–orbit coupling rest on a further run, with no atom moved and the spins started along c. All the others leave it out. A small change in an actinide's spin doesn't show that the coupling matters little.", "A partly filled 5f shell has several states in r²SCAN, and a calculation can end in one that is up to 0.1 eV per atom above the lowest, with another gap and another ranking of the magnetic orders.", "The moments on neptunium are the spins alone, without the orbital moment, which opposes the spin and is usually as large or larger. The real moments on neptunium, and their order, may be quite different, or they may vanish.", "The fillings of the 5f orbitals in these states weren't compared, so some of the difference between them may not be a coupling of the spins.", "r²SCAN puts the filled 5f levels of neptunium too high and the empty ones too low, so the real gap may be much wider than r²SCAN's, as it was by 1.5 to 2 eV in our tests of three dioxides.", "The ground state's two gaps alone don't show whether spin–orbit coupling has inverted the bands.", "With spin–orbit coupling a gap in r²SCAN is usually too narrow, unless the bands are inverted, so it needn't be nearer the real one than the gap without."], "caution": "Some of these results are doubtful; see the notes after them.", "values": {"magnetic_order": "antiferromagnetic", "kind_of_order_is_decided_in_this_method": true, "net_moment_μB_per_formula_unit": 0.0, "site_moments_μB": {"Np": [2.56, -2.56]}, "with_spin_orbit": {"sizes_of_spin_moments_μB": {"Np": 2.42}}, "without_it_on_the_same_k_points": {"sizes_of_spin_moments_μB": {"Np": 2.56}}, "list_of_orders": [{"order": "parallel spins", "energy_meV_per_magnetic_atom": 0}, {"order": "spins opposed in none of the Np–Np pairs at 3.57 Å, none at 6.57 Å and half at 7.34 Å", "energy_meV_per_magnetic_atom": 4.8}, {"order": "spins opposed in none of the Np–Np pairs at 3.57 Å, all at 6.57 Å and all at 7.34 Å", "energy_meV_per_magnetic_atom": 5.9}, {"order": "spins opposed in none of the Np–Np pairs at 3.57 Å, all at 6.57 Å and none at 7.34 Å", "energy_meV_per_magnetic_atom": 34}, {"order": "the ground state's order (spins opposed in all of the Np–Np pairs at 3.57 Å, half at 6.57 Å and half at 7.34 Å)", "energy_meV_per_magnetic_atom": 57}]}, "structure": {"cell": {"a": 12.563, "b": 3.629, "c": 8.761, "beta": 127.15}, "sites": [["K", "4i", 0.1819, 0, 0.7927], ["Na", "4i", 0.3539, 0, 0.6133], ["Np", "2a", 0, 0, 0], ["O", "4i", 0.1969, 0, 0.2824], ["O", "4i", 0.4374, 0, 0.0998]], "relaxed_in": "r²SCAN", "starting_structure": "a calculated one from the Alexandria database"}, "ground_state": {"method": "r²SCAN", "program": "dft", "energy_above_hull_meV_per_atom": 41}, "notes_on_the_results": {"notes": ["By their coarse meshes of k-points, the list's energies can be several meV off.", "Spins are opposed in all of the Np–Np pairs at 3.63 Å. The spins form alternating (1 1 −1) layers, 3.3 Å apart.", "This is the lowest state found from nine collinear starts. The list's distances and energies, per Np, are from rougher runs with fewer k-points, on the structure relaxed from parallel spins. With the two compared states relaxed and with the full k-points, this state lies 74 meV per Np below parallel spins. The list leaves out further states, from +35 up.", "This order ends lower than in the list, after a relaxation that strains the crystal by up to 1.6% and shifts atoms by up to 0.13 Å."]}}